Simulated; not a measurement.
{"film": "amorphous Ga–Zn oxide (Ga:Zn = 1:2)", "defect": "an oxygen vacancy", "series": "Oxygen vacancies in amorphous Ga–Zn oxide (Ga:Zn = 1:2), from site to site", "method": "Plane-wave PAW DFT in our DFT code, at the one k-point (¼, ¼, ¼) and at the film's own fixed lattice. r²SCAN found the structures, with the middle of a smooth cutoff at 330 eV in the searches and then at 540 eV. HSE06, DD-PBE0 and HISS are single points at those structures, at 510 eV. DD-PBE0 has 1/ε∞ = 0.302 of exact exchange, by the film's calculated ε∞, and HISS is a double range-separated hybrid. An even number of electrons was relaxed without spin, and then tested for a lower magnetic state in r²SCAN, but in the hybrids only at saddles with a narrow gap. \"HSE06, relaxed\" is no single point, but has each structure converged again in HSE06. At each charge DFT relaxed starting structures about the site, and for a full shell that stayed there a learned potential proposed more. The lowest form at the site was taken, which needn't be the lowest in the cell. Where hops were searched, it then settled, step by step, into any lower minimum that it reaches with its electrons kept, either over less than 0.2 eV or, if that minimum is no hop away, by a way no higher than its lowest hop. Values are for the settled form unless they say otherwise. A vacancy lies at that O site of the perfect film which is left over when all O are matched to those by the least movement, so it can move while trapped electrons stay on some of the same metals. An ionised one often settles at another site, and its main level then includes that move. Annealing, which wasn't done, would let an ionised one find lower sites and the glass close up further about it, and so raise its levels. A formation energy has the Fermi level at the conduction edge, counts O from ½O₂ and H from ½H₂ at rest, and has Kumagai and Oba's correction for a charge's images. A level (q/q′) is the Fermi level at which those charges tie. Levels are counted from the same method's conduction edge in the perfect cell, with its atoms at rest, so a negative one is in the gap and a positive one in the band. That edge is at Γ, from a 2×2×2 mesh. Electrons that spread over more than a quarter of the atoms are the band's, and give no value. Atoms' shares and charges, lengths and harmonic wavenumbers are r²SCAN's. A free energy adds the ideal gas and three modes for each atom that comes or goes, and no other change in the film's vibrations or edges. To see whether the glass itself had relaxed, each full shell's form was undone, with any missing O put back in the best of up to 25 holes. A form one hop away wasn't, and may include such a gain. It's the end of one of the lowest few hops, and others may end lower. In, Ga and Zn count as bonded to O within 2.65, 2.35 and 2.5 Å, and to H within 2.45, 2.2 and 2.25. A bond to O is broken or made if it passes that by 0.15 Å on both sides. Coordinates are in Å from the O, the vacant site, the H or the middle of two H.", "film's_making": "The film is modelled by 7 cubic, periodic and stoichiometric cells of 156 atoms, with no surface and no hydrogen of their own. A learned potential cooled each from a melt, at 30 K/ps from 1,900 to 700 K, at no pressure. Most compositions were cooled more slowly, but those like this one then tend to crystallise. 1 more of this film's cells was dropped for beginning to crystallise. r²SCAN relaxed the cells to zero pressure, though a cube keeps a shear stress of about 1 GPa, and aged them: it put a vacancy (neutral, and +2) or a proton at each O, or a hydride beside each metal atom, relaxed, undid that and relaxed again, and kept any form that was over 0.04 eV lower with no O–O or metal–metal bond. A wider search can still find lower ones. A sputtered or ALD film isn't made so, and its structure may differ.", "known_errors": "At 34 sites r²SCAN's search was repeated with twice the effort and another seed. Of their 60 forms, 49 kept their energy within 0.05 eV. Seven came out lower, by up to 0.4 eV (about 30% of r²SCAN's gap), and four higher, by up to 0.75. Forms in five compositions were relaxed again in cells eight times as large, in r²SCAN at the lower cutoff and with no new search. Some bare vacancies then gave their electrons to the band, and fell by 0.4 to 1.5 eV (30% of r²SCAN's gap or more), so the small cell can hold forms that a film wouldn't. They were all three neutral ones whose filled level lay within 0.3 eV of the conduction edge, three of 13 from there to 0.7, and seven of nine at +1 within 0.6, but none of 13 deeper forms. With electrons kept at the defect, 39 levels moved by 0.05 eV (root mean square; 4% of that gap), and 81 formation energies by 0.06, but 20 others, in which more than five atoms move over 0.5 Å, by 0.18 (15%). At the same structures, 16 r²SCAN levels differed in VASP by 0.04 eV, and 40 formation energies by 0.07 (root mean squares; 3 and 5% of the gap). From each method's conduction edge, 29 levels lay on average 0.57 eV higher in r²SCAN than in the RPA with G₀W₀'s edge, and 0.40 higher in HSE06 (19 and 14% of G₀W₀'s gap). DD-PBE0's and HISS's differed from the RPA's by 2 and 5% of it (root mean squares), though their gaps are 17% wider. Where the ionised vacancy barely stays at its site, how far it settles depends on the search. ", "lab_check": "We found no measured thermodynamic level or formation energy of this defect in an amorphous film, so those and their trends with composition are unchecked. In crystalline ZnO, each method makes the vacancy deep, with no stable +1 charge, as is observed. Its filled level's depth there was 32% (1.0 eV) less than its absorption peak's energy in HSE06, which misses our bar of 0.8 eV, and 9 to 11% less in DD-PBE0 and HISS. With no bar set, 53 neutral vacancies' filled levels in amorphous InGaZnO₄ were compared with the mean optical depths of states in two sorts of transistor, which were put down to vacancies only by comparison with DFT. On average HSE06's were 17 and 31% too shallow, DD-PBE0's 36 and 13% too deep, and HISS's within 15%. HSE06's gap of amorphous InGaZnO₄ is 21% under measured ones, and DD-PBE0's and HISS's are 8 to 9% over.", "cell": {"atoms": "Ga24 Zn48 O84", "side_Å": 12.56, "film's_density_g/cm³": 5.14}, "site": "cell 4, site 75 (Ga3), an O that was chosen at random, apart from its cell's others", "that_O_in_the_perfect_film": {"its_metals_(and_how_many_O_each_has)": "Ga at 1.84 Å (4 O), Ga at 1.90 Å (4 O), Ga at 2.03 Å (5 O)", "Bader_charge_e": -1.32, "electron's_potential_energy_over_the_mean_at_O_eV": -0.45, "atoms_within_3.5_Å_xyz": "O 0.00 0.00 0.00; Ga 0.50 1.37 -1.13; Ga 0.07 0.13 1.89; Ga -1.88 -0.77 -0.11; O -1.73 -0.27 1.78; O 1.18 0.62 -2.62; O -2.33 -0.11 -1.87; O -1.01 2.38 -1.61; O 1.41 2.71 -0.19; O 0.67 -1.40 2.67; O 0.87 1.61 2.61; O -1.89 -2.53 -0.71; Zn 1.37 -2.72 1.46; O 1.39 -3.09 -0.42"}, "cell's_gap_eV": {"r²SCAN": 1.69, "HSE06": 2.92, "DD-PBE0": 4.14, "HISS": 3.82, "HSE06, relaxed": 2.95}, "calculated_static_permittivity_in_the_correction": 10.6, "charges": [{"charge": "+2", "starting_structures": "27, of which 3 went to another place or bonding", "has_settled_at_another_O_site": {"its_metals_(and_how_many_O_each_has)": "Ga at 1.90 Å (4 O), Ga at 2.00 Å (5 O), Zn at 2.03 Å (4 O), Zn at 2.09 Å (4 O)", "Bader_charge_e": -1.33, "electron's_potential_energy_over_the_mean_at_O_eV": -0.06}, "from_the_chosen_site_Å": 3.85, "film's_change": {"furthest_move": "O by 2.60 Å", "move_over_0.5_Å": "5 O, 2 Ga and 2 Zn", "bonds_broken": "2 Ga–O and 4 Zn–O", "bonds_made": "4 Ga–O and 3 Zn–O"}, "atoms_within_3.5_Å_xyz": "Zn -0.40 1.40 -1.49; O 1.13 0.27 -1.80; Ga 2.20 -0.21 -0.39; O 0.11 2.41 0.22; Ga 0.58 1.58 1.84; O 2.03 0.60 1.32; Zn -2.17 -1.03 -0.98; O -2.21 0.79 -1.54; O -0.34 0.39 2.89; O 2.04 -2.01 -0.82; O -2.99 -0.47 0.70; Zn -2.03 -0.47 2.34; O -1.47 -2.73 -1.09; Zn 1.26 -1.40 -2.79; Zn -3.16 1.46 0.06", "formation_energy_eV": {"r²SCAN": 3.37, "HSE06": 3.63, "DD-PBE0": 4.68, "HISS": 4.53, "HSE06, relaxed": 3.65}, "of_which_the_images'_correction_in_r²SCAN_eV": 0.44, "formation_energy_at_the_chosen_site,_before_it_settles_eV": {"r²SCAN": 4.57, "HSE06": 5.03, "DD-PBE0": 6.16, "HISS": 6.21, "HSE06, relaxed": 5.08}}, {"charge": "+1", "starting_structures": "7, of which 1 gave electrons to the conduction band", "trapped_electrons": {"of_the_highest_filled_level": "Ga with 3 O has 19% (and gains 0.35 e), Ga with 3 O has 19% (and gains 0.40 e)", "closest_of_those_metals": "Ga–Ga at 2.88 Å, against 3.29 in the perfect film"}, "film's_change": {"furthest_move": "O by 1.04 Å", "move_over_0.5_Å": "2 O and 4 Zn", "bonds_broken": "3 Zn–O", "bonds_made": "7 Zn–O"}, "trapped_electrons'_Kohn–Sham_level_eV": {"r²SCAN": -1.72, "HSE06": -2.56, "DD-PBE0": -3.69, "HISS": -3.27, "HSE06, relaxed": -2.45}, "formation_energy_eV": {"r²SCAN": 4.81, "HSE06": 5.02, "DD-PBE0": 5.59, "HISS": 5.69, "HSE06, relaxed": 5.02}, "of_which_the_images'_correction_in_r²SCAN_eV": 0.1}, {"charge": "0", "starting_structures": "28", "trapped_electrons": {"of_the_highest_filled_level": "Ga with 3 O has 17% (and gains 0.58 e), Ga with 3 O has 16% (and gains 0.62 e)", "closest_of_those_metals": "Ga–Ga at 2.48 Å, against 3.29 in the perfect film"}, "film's_change": {"furthest_move": "O by 0.92 Å", "move_over_0.5_Å": "2 O, 4 Zn and 1 Ga", "bonds_broken": "3 Zn–O", "bonds_made": "6 Zn–O"}, "atoms_within_3.5_Å_xyz": "Ga 0.24 0.40 1.35; Ga 0.60 1.34 -0.91; O -1.64 0.13 1.18; Ga -2.25 -0.85 -0.24; O 0.52 -1.12 2.34; O 1.17 0.62 -2.53; O -0.93 2.35 -1.59; O -2.40 -0.16 -1.98; O 0.85 1.77 2.54; O 1.51 2.87 -0.18; O -2.06 -2.57 -0.76; O 1.33 -3.10 -0.24; Zn 1.49 -2.61 1.66", "trapped_electrons'_Kohn–Sham_level_eV": {"r²SCAN": -1.5, "HSE06": -2.33, "DD-PBE0": -3.44, "HISS": -2.98, "HSE06, relaxed": -2.33}, "formation_energy_eV": {"r²SCAN": 3.57, "HSE06": 3.39, "DD-PBE0": 3.45, "HISS": 3.66, "HSE06, relaxed": 3.38}}], "level_(+2/0)_from_the_conduction_edge_eV": {"r²SCAN": 0.1, "HSE06": -0.12, "DD-PBE0": -0.62, "HISS": -0.43, "HSE06, relaxed": -0.13}, "stable_charge_at_the_conduction_edge,_before_any_hop": {"r²SCAN": "+2", "HSE06": "0", "DD-PBE0": "0", "HISS": "0", "HSE06, relaxed": "0"}, "those_methods_agree_on_it": false, "levels_with_every_charge_at_the_chosen_site_eV": {"(+2/0)": {"r²SCAN": -0.5, "HSE06": -0.82, "DD-PBE0": -1.36, "HISS": -1.27, "HSE06, relaxed": -0.85}, "(+2/+1)": {"r²SCAN": 0.24, "HSE06": -0.02, "DD-PBE0": -0.56, "HISS": -0.52, "HSE06, relaxed": -0.06}, "(+1/0)": {"r²SCAN": -1.25, "HSE06": -1.63, "DD-PBE0": -2.15, "HISS": -2.03, "HSE06, relaxed": -1.64}}, "correlation_energy_U_there,_the_second_electron's_level_less_the_first's_eV": {"r²SCAN": -1.49, "HSE06": -1.61, "DD-PBE0": -1.58, "HISS": -1.52, "HSE06, relaxed": -1.57}, "repeats": [{"method": "Exact exchange with RPA correlation in our DFT code, on r²SCAN's orbitals, with a screening cutoff of 200 eV and at the same k-point and structures. The program warns of so coarse a mesh, but in one InGaZnO₄ cell a 2×2×2 one moved a level and two barriers by under 0.01 eV (about 1% of a barrier). The gap and the edge are G₀W₀'s, on r²SCAN, with a 2×2×2 mesh and a screening cutoff of 100 eV, and the images' correction is r²SCAN's.", "cell's_gap_eV": 3.52, "level_(+2/0)_from_the_conduction_edge_eV": -0.57}], "notes": ["At charge +2, the film doesn't go back once the defect is undone, but in r²SCAN stays 0.15 eV over where it began.", "At charge 0, the film doesn't go back once the defect is undone, but in r²SCAN stays 0.09 eV over where it began."], "note_on_the_runs": "A run of rough relaxations has up to four, with the time of all and the steps of the longest.", "run_times": ["rough r²SCAN relaxations of a search, in our DFT code, 51 runs (155 to 156 atoms): 64 to 2,517 s each on 4 vCPUs (AMD EPYC, Intel Xeon).", "relaxations with a learned potential, and not DFT, 2 runs (155 atoms): 4 s each on one shared H100.", "r²SCAN relaxation and single point, in our DFT code, 7 runs (155 to 156 atoms): 129 to 750 s each on 8 vCPUs (AMD EPYC, Intel Xeon).", "single points in HSE06, DD-PBE0, HISS, with the search for lower states, in our DFT code, 5 runs (155 to 156 atoms): 38 to 132 s each on one H100.", "HSE06 relaxation and single point, in our DFT code, 5 runs (155 to 156 atoms): 20 to 66 s each on one H100.", "the molecule O₂ in each method, in our DFT code (2 atoms): 43 s on one H200.", "r²SCAN force constants by finite differences, in our DFT code (156 atoms): 135 s on 8 vCPUs (AMD EPYC).", "single point with r²SCAN, then GW, in our DFT code (156 atoms): 35 s on one H100.", "single point with r²SCAN, then the RPA, in our DFT code, 2 runs (155 atoms): 75 to 79 s each on one H100.", "single points in r²SCAN, HSE06, DD-PBE0, HISS, with the search for lower states, in our DFT code (156 atoms): 116 s on one H100.", "single points in HSE06, with the search for lower states, in our DFT code (156 atoms): 33 s on one H100."]}